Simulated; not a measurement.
{"formula": "HoPtAl", "space_group": "Pnma", "property": "phonon-limited electrical resistivity", "method": {"name": "Harmonic phonons and their coupling to the electrons by linear response in r²SCAN, without spin–orbit coupling, and then the Boltzmann equation, whose result our own script scales to the converged plasma energy", "program": "our DFT code", "known_error": "In our tests it gave 0.35 to 1.6 times the measured resistivities of 37 compounds, and typically 0.85 times, but no crystal in those tests has 4f moments."}, "notes": ["The mesh of phonons stands for a supercell 12 Å wide. The electrons' smearing of 0.4 eV, with which the phonons were calculated, can hide a weak charge-density wave. For the sums over the Fermi surface, the phonons and their coupling were interpolated onto a much denser mesh.", "The resistivity that is given without an axis is the inverse of the conductivity's mean over directions, the mean free path is a mean too, and the plasma energy a root mean square.", "The 4f moments of Ho, which would scatter the carriers too, are left out. Spin–orbit coupling is left out, which may matter with Pt.", "In our tests on 20 superconductors, λ in r²SCAN was typically 1.5 times the value inferred from experiment.", "The remaining notes are on the crystal's structure and ground state.", "Ho is calculated as trivalent, with its 4f electrons held in the core, so their moment and levels are left out. Its PAW file is pslibrary's, regenerated with an added f projector that was set by agreement with VASP.", "The ground state's values with spin–orbit coupling are our DFT code's without it, plus the changes that VASP finds in r²SCAN, since our DFT code can't add it with our PAW files that hold 4f electrons in the core."], "caution": "Some of these results are doubtful; see the notes after them.", "structure": {"cell": {"a": 6.84, "b": 4.39, "c": 7.7}, "sites": [["Ho", "4c", 0.0294, 0.25, 0.181], ["Pt", "4c", 0.2714, 0.25, 0.8828], ["Al", "4c", 0.144, 0.25, 0.5634]], "relaxed_in": "r²SCAN", "starting_structure": "a calculated one from the Materials Project"}, "values": {"resistivity_300K_microohm_cm": 31, "resistivity_by_axis_300K_microohm_cm": {"a": 26, "b": 26, "c": 51}, "resistivity_rise_300K_percent_per_K": 0.36, "resistivity_77K_microohm_cm": 5.8, "resistivity_of_8nm_wire_along_best_of_three_axes_300K_microohm_cm": 41, "current_weighted_mean_free_path_300K_nm": 7.3, "drude_lifetime_300K_fs": 12, "electronic_thermal_conductivity_by_wiedemann_franz_300K_W_per_m_K": 23, "plasma_energy_eV": 3.7, "plasma_energy_by_axis_eV": {"a": 4.0, "b": 4.0, "c": 2.9}, "root_mean_square_fermi_speed_1e6_m_per_s": 0.48, "states_of_both_spins_at_fermi_level_per_eV_per_atom": 0.42, "electron_phonon_coupling_lambda": 0.37, "transport_electron_phonon_coupling": 0.36, "phonon_energy_below_which_half_of_the_transport_coupling_lies_meV": 11, "phonon_energy_below_which_half_of_the_resistivity_at_77K_lies_meV": 9.8}, "ground_state": {"method": "r²SCAN", "program": "our DFT code", "energy_above_hull_meV_per_atom": 0, "magnetic_order_without_4f_moments": "none"}, "notes_on_the_results": {"notes": ["In μΩ cm, the resistivity is 1207 times the transport coupling, λ_tr, over the square of the plasma energy in eV, times 0.97 for how fully 300 K excites the phonons, and times 0.99 for the rest: the current favours the states that scatter least, and the bands change within kT of the Fermi level. The rise with temperature and the value at 77 K are by Ziman's formula, which at 77 K lay 10 to 80% above the full Boltzmann equation in our tests.", "The wire is a square one along a, the best of three directions at right angles, whose walls scatter every electron diffusely. Wires in other directions may differ: in our two tests on cubic metals, they gave up to 7% more in NiAl, and about twice as much in ReO₃.", "The mean free path isn't scaled to the converged plasma energy, and its convergence with the mesh for the Fermi surface wasn't checked. With an eighth of the points on the mesh for the Fermi surface, the resistivity comes out within 1%, and the wire's differs by 1%. The full mesh's density of states is within 3% of the converged one. The phonons' own mesh wasn't refined. At q = (0, 0, 0.5), q = (0, 0.5, 0.5), q = (0.5, 0, 0.5) and q = (0.5, 0.5, 0.5) in the reciprocal axes of the cell that is given, where a distortion would double the primitive cell, the phonons are merely interpolated, so an instability there could be missed.", "The remaining notes are on the crystal's structure and ground state.", "Learned potentials relaxed some other structures of this formula and put them higher, and DFT didn't calculate them, so one may still be lower."]}, "run_times": {"this_property": ["Our DFT code, r²SCAN single point (12 atoms, 54 k-points): 9 s on 4 vCPUs (AMD EPYC).", "Our DFT code, r²SCAN single point (12 atoms, 400 k-points): 15 s on 16 vCPUs (Intel Xeon).", "Our DFT code, r²SCAN relaxation (12 atoms, 168 k-points, 3 steps): 9 s on 16 vCPUs (Intel Xeon).", "Our DFT code, r²SCAN DFPT electron–phonon coupling with its ground state, Boltzmann resistivity and Eliashberg equations (12 atoms, 216 k-points, 8-point q-mesh, 4,096-point fine k- and q-mesh): 47 min on 60 vCPUs (AMD EPYC).", "Together these used 47 vCPU-hours."]}}